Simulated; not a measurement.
{"formula": "ScNi2Sb", "space_group": "P6_3/mmc", "property": "electric field gradients and quadrupole couplings", "method": {"name": "r²SCAN", "program": "our DFT code", "known_error": "In our tests on 74 crystals, 83 quadrupole couplings of various elements lay typically 10% from the measured ones, and within 25% four times in five, though small ones can be far off."}, "notes": ["The gradients are for atoms at rest. Vzz is the tensor's principal value of largest size. A coupling is the size of eQVzz/h, for the isotope's tabulated quadrupole moment Q (Stone, IAEA, INDC(NDS)-0833, 2021).", "Spin–orbit coupling is left out, which can move the gradients at and beside Sb. In our tests it moved some heavy elements' by next to nothing, and Bi's in Bi₂Se₃ by over half.", "The gradient at Ni is less sure than the known error says. In our repeats of gradients over 0.3 × 10²¹ V/m² that passed our other checks, our DFT code's and VASP's sizes differed by over a quarter at 17 of 48 sites of Ni and 12 of 44 of Ir, against 4% of all others."], "caution": "Some of these results are doubtful; see the notes after them.", "structure": {"cell": {"a": 4.195, "c": 8.229}, "sites": [["Sc", "2c", "1/3", "2/3", 0.25], ["Ni", "4f", "1/3", "2/3", 0.591], ["Sb", "2a", 0, 0, 0]], "relaxed_in": "r²SCAN", "starting_structure": "a calculated one from the Alexandria database"}, "values": {"sites": {"Sc": {"Vzz_1e21_V_per_m2": -0.9, "asymmetry": 0.0, "isotope": "45Sc", "quadrupole_coupling_size_MHz": 4.77, "highest_NQR_line_MHz": 1.02}, "Ni": {"Vzz_1e21_V_per_m2": -3.24, "asymmetry": 0.0, "isotope": "61Ni", "quadrupole_coupling_size_MHz": 12.7, "highest_NQR_line_MHz": 6.35}, "Sb": {"Vzz_1e21_V_per_m2": 12.2, "asymmetry": 0.0, "Vzz_axis": "along c", "isotope": "121Sb", "quadrupole_coupling_size_MHz": 160, "highest_NQR_line_MHz": 47.9}}}, "ground_state": {"method": "r²SCAN", "program": "our DFT code", "energy_above_hull_meV_per_atom": 140, "magnetic_order": "none"}, "notes_on_the_results": {"notes": ["By Löwdin's projections, Sb's p orbital along the axis of Vzz holds 1.24 electrons, and the two across it 1.31 each on average. These counts move charge from anions to cations, so they compare only between sites with like neighbours, and to about 0.03 electron. In our tests an imbalance of under 0.2 electron followed the gradient poorly.", "At Sc and Ni, a coarser mesh of k-points may change the gradient by up to a quarter, or by 0.04 × 10²¹ V/m² where it is small."]}, "run_times": {"this_property": ["Our DFT code, r²SCAN single point with electric field gradients (8 atoms, 4,000 k-points): 13 s on 16 vCPUs (AMD EPYC).", "Our DFT code, r²SCAN single point with electric field gradients (8 atoms, 1,800 k-points): 48 s on 4 vCPUs (Intel Xeon).", "Our DFT code, r²SCAN single point (8 atoms, 864 k-points): 35 s on 4 vCPUs (Intel Xeon).", "Together these used 9.0 vCPU-minutes."]}}